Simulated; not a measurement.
{"series": "Capture at the (-1/-2) level of F_i in SiGe, ordered as zinc blende (the real alloy is random), alone and with a neighbouring defect", "what_changes": "the neighbour", "about": "These values are gathered from the members' own records, and the series may have further members that aren't given here. A pair of members is compared in the methods that have both. The methods disagree on it if two put it in opposite orders, each by more than any stated margin, and it's otherwise too close to tell if one is within that margin. Signs are counted likewise. A percentage is null where the mean size is within the margin. Agreement between methods doesn't show that they're right.", "quantities": [{"quantity": "the level above the valence band, in eV", "methods_and_checks": ["DFT, in supercells of 120 to 224 sites, with the screened hybrid HSE06, r²SCAN with 1/ε∞ of exact exchange (DD-r²SCAN), the middle-range hybrid HISS and plain r²SCAN. Each has its own band edges and its own curves, along the line between the two charges' minima. A small v is a vacancy. HSE06's levels passed their lab check, missing 55 measured ones, mostly in Si, Ge and GaN, by 0.13 eV on average (10% of the gap), while HISS's and r²SCAN's failed it. HSE06's differences within a host missed by 0.14 eV, nearly their own mean size, its only three in oxides were about 0.4 eV too shallow, and no gate oxide or silicon nitride was checked."], "members": [{"member": "v_Ge–F_i", "note": "Its own record has further notes. It's outside the gap in r²SCAN."}, {"member": "v_Si–F_i", "note": "Its own record has further notes. It's outside the gap in r²SCAN. The search for starts, in HSE06 or r²SCAN, met a state well under its own lowest v_Si–F_i(-1), at this charge or another, in which the host had rearranged further or another defect had formed. That state wasn't taken as a start. The search for starts, in HSE06 or r²SCAN, met a state well under its own lowest v_Si–F_i(-2), at this charge or another, in which the host had rearranged further or another defect had formed. That state wasn't taken as a start.", "HSE06": 1.02}, {"member": "Ga_Si–F_i", "note": "-1 is never the stable charge. Its own record has further notes.", "HSE06": 0.27, "HISS": 0.36}]}, {"quantity": "the mean of the two charges' relaxation energies, in eV", "methods_and_checks": ["DFT, in supercells of 120 to 224 sites, with the screened hybrid HSE06, r²SCAN with 1/ε∞ of exact exchange (DD-r²SCAN), the middle-range hybrid HISS and plain r²SCAN. Each has its own band edges and its own curves, along the line between the two charges' minima. A small v is a vacancy. These missed their lab check: 20 in HSE06, mostly in GaN, were too large by 0.17 eV on average (53% of their mean), as an offset and not a factor, though changes within a host were good to 28%."], "members": [{"member": "v_Ge–F_i", "note": "Its own record has further notes. r²SCAN's rests on an extended curve."}, {"member": "v_Si–F_i", "note": "Its own record has further notes.", "DD-r²SCAN": 0.15}, {"member": "Ga_Si–F_i", "note": "-1 is never the stable charge. Its own record has further notes. HSE06's and HISS's rest on an extended curve.", "HSE06": 0.07}]}, {"quantity": "the classical barrier to capturing an electron, in eV, where the level is in the gap and the curves give one under 2.5", "methods_and_checks": ["DFT, in supercells of 120 to 224 sites, with the screened hybrid HSE06, r²SCAN with 1/ε∞ of exact exchange (DD-r²SCAN), the middle-range hybrid HISS and plain r²SCAN. Each has its own band edges and its own curves, along the line between the two charges' minima. A small v is a vacancy. These missed their lab check: half of 16 in HSE06 were 0.12 to 2.3 eV where the measured activation energy is under 0.09, so a high one doesn't show that the real capture is slow."], "members": [{"member": "v_Ge–F_i", "note": "Its own record has further notes."}, {"member": "v_Si–F_i", "note": "Its own record has further notes."}, {"member": "Ga_Si–F_i", "note": "-1 is never the stable charge. Its own record has further notes. HSE06's is 0.9 to 1.4, by where the extension begins."}]}, {"quantity": "the classical barrier to capturing a hole, in eV, where the level is in the gap and the curves give one under 2.5", "methods_and_checks": ["DFT, in supercells of 120 to 224 sites, with the screened hybrid HSE06, r²SCAN with 1/ε∞ of exact exchange (DD-r²SCAN), the middle-range hybrid HISS and plain r²SCAN. Each has its own band edges and its own curves, along the line between the two charges' minima. A small v is a vacancy. These missed their lab check: half of 16 in HSE06 were 0.12 to 2.3 eV where the measured activation energy is under 0.09, so a high one doesn't show that the real capture is slow."], "members": [{"member": "v_Ge–F_i", "note": "Its own record has further notes. HSE06's rests on an extended curve."}, {"member": "v_Si–F_i", "note": "Its own record has further notes. HSE06's and DD-r²SCAN's rest on an extended curve."}, {"member": "Ga_Si–F_i", "note": "-1 is never the stable charge. Its own record has further notes. HSE06's and HISS's rest on an extended curve."}]}]}